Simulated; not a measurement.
{"formula": "Sr3LaMn2W2O12", "space_group": "P1", "property": "magnetic ground state among collinear orders", "method": {"name": "r²SCAN+U (U = 1.7 eV on Mn and 3 eV on W)", "program": "dft", "known_error": "On oxides and halides with a U in our tests, it told rightly whether a magnet has a net moment or is an antiferromagnet in 158 of 184, missed measured ordered moments by 0.3 μB on average, and gave an order to 10 of 11 that really have none. Its competing phases and elements may have used one too. Put on one zero, their energies agreed within 0.13 meV per atom in nine of ten, but about one magnetic run in fifty ended in another state."}, "notes": ["The moments are spins alone, and a site's is that within a sphere whose radius is about 0.4 of its atom's shortest bond. That holds only a third to three quarters of a 4d or 5d ion's spin.", "A label such as Mn1 counts that element's sites, in the structure's order.", "The values with spin–orbit coupling rest on a further run, with no atom moved and the spins started along c. All the others leave it out.", "The gap in r²SCAN+U may be too narrow, but a U on Mo or W can also open a gap in a crystal that is really a metal.", "The magnetic orders were compared without spin–orbit coupling, which is strong on W, and can change which is lowest."], "caution": "Some of these results are doubtful; see the notes after them.", "values": {"magnetic_order": "antiferromagnetic", "kind_of_order_is_decided_in_this_method": true, "net_moment_μB_per_formula_unit": 0.0, "site_moments_μB": {"Mn1": [4.14, -4.14], "Mn2": [4.16, -4.16], "W1": [0.4, -0.4]}, "with_spin_orbit": {"sizes_of_spin_moments_μB": {"Mn": 4.15, "W": {"from": 0.01, "to": 0.39}}}, "without_it_on_the_same_k_points": {"sizes_of_spin_moments_μB": {"Mn": 4.15, "W": {"from": 0.01, "to": 0.4}}}, "list_of_orders": [{"order": "the ground state's order (spins opposed in none of the Mn2–W1 pairs at 3.98 Å, all of the Mn1–W1 pairs at 4.01 Å, none of the Mn2–W1 pairs at 4.02 Å, all at 4.05 Å, all of the Mn1–W1 pairs at 4.06 Å and all of the Mn1–Mn1 pairs at 5.68 Å)", "energy_meV_per_magnetic_atom": -28}, {"order": "spins opposed in none of the Mn2–W1 pairs at 3.98 Å, all of the Mn1–W1 pairs at 4.01 Å, none of the Mn2–W1 pairs at 4.02 Å, all at 4.05 Å, none of the Mn1–W1 pairs at 4.06 Å and all of the Mn1–Mn1 pairs at 5.68 Å", "energy_meV_per_magnetic_atom": -23}, {"order": "spins opposed in none of the Mn2–W1 pairs at 3.98 Å, all of the Mn1–W1 pairs at 4.01 Å, all of the Mn2–W1 pairs at 4.02 Å, half at 4.05 Å, all of the Mn1–W1 pairs at 4.06 Å and none of the Mn1–Mn1 pairs at 5.68 Å", "energy_meV_per_magnetic_atom": -22}, {"order": "spins opposed in all of the Mn2–W1 pairs at 3.98 Å, all of the Mn1–W1 pairs at 4.01 Å, all of the Mn2–W1 pairs at 4.02 Å, all at 4.05 Å, all of the Mn1–W1 pairs at 4.06 Å and none of the Mn1–Mn1 pairs at 5.68 Å", "energy_meV_per_magnetic_atom": -22}, {"order": "parallel spins", "energy_meV_per_magnetic_atom": 0}]}, "structure": {"cell": {"a": 5.673, "b": 5.705, "c": 8.063, "alpha": 90.16, "beta": 89.86, "gamma": 90.68}, "sites": [["Sr", "1a", 0, 0, 0], ["Sr", "1a", 0.0194, 0.0764, 0.4974], ["Sr", "1a", 0.5084, 0.5668, 0.4946], ["La", "1a", 0.5083, 0.5009, 0.006], ["Mn", "1a", 0.0082, 0.5382, 0.7461], ["Mn", "1a", 0.5085, 0.0341, 0.2504], ["W", "1a", 0.0109, 0.5376, 0.2497], ["W", "1a", 0.5071, 0.0374, 0.7474], ["O", "1a", 0.0924, 0.5533, 0.0033], ["O", "1a", 0.2006, 0.8121, 0.2829], ["O", "1a", 0.2348, 0.8446, 0.7152], ["O", "1a", 0.2915, 0.3341, 0.2784], ["O", "1a", 0.3196, 0.3123, 0.7162], ["O", "1a", 0.4392, 0.0584, 0.9839], ["O", "1a", 0.5809, 0.0219, 0.5167], ["O", "1a", 0.6951, 0.7625, 0.7918], ["O", "1a", 0.7208, 0.7372, 0.2055], ["O", "1a", 0.7765, 0.2385, 0.7888], ["O", "1a", 0.8055, 0.2738, 0.204], ["O", "1a", 0.9426, 0.5202, 0.4909]], "relaxed_in": "r²SCAN+U (U = 1.7 eV on Mn and 3 eV on W)", "starting_structure": "a calculated one from the Materials Project"}, "ground_state": {"method": "r²SCAN+U", "program": "dft", "energy_above_hull_meV_per_atom": 12}, "notes_on_the_results": {"notes": ["By their coarse meshes of k-points, the list's energies can be several meV off.", "The lowest calculated mixture of competing phases rests on the fitted energy of W, with which that metal's compounds are usually off by 0.1 eV for each of its atoms, and seldom by over 0.3. Alloys and other metal-rich compounds of W are left out in r²SCAN+U, and one of them might lower the mixture.", "Spins are parallel out to 3.98 Å, and opposed in all of the Mn1–W1 pairs at 4.00 Å and in none of the Mn2–W1 pairs at 4.02 Å. The spins form alternating (1 −1 2) layers, 2.9 Å apart. The pairs that O bridges at over 140° are Mn–O–W at 3.98 Å (155°) and 4.02 Å (155°), all parallel; and Mn–O–W at 4.00 Å (158°) and 4.05 Å (152 to 158°), all opposed.", "This is the lowest state found from 32 collinear starts. The list's distances and energies, per magnetic atom, are from rougher runs with fewer k-points, on the structure relaxed from parallel spins. With the two compared states relaxed and with the full k-points, this state lies 29 meV per magnetic atom below parallel spins. The list leaves out further states, from −22 up. The atoms that count as magnetic here are all of the Mn and half of the W.", "The electrons with a U may settle in several states, and this is the lowest that a search found in this cell."]}}